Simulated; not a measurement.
{"formula": "Ba2SrF6", "space_group": "Immm", "property": "relaxed structure and formation energy", "method": {"name": "r²SCAN", "program": "dft", "known_error": "On oxides and halides in our tests, it missed measured formation enthalpies by 0.07 eV per atom and volumes by 1% on average. Its competing phases and elements may have used any of our builds. Put on one zero, their energies agreed within 0.13 meV per atom in nine of ten, but about one magnetic run in fifty ended in another state."}, "notes": ["A learned potential took the relaxation's first steps, and DFT finished it. No distortion of lower symmetry was looked for, except any that an order of spins or orbitals brings, so the crystal may be unstable against one.", "The hull is built from a list of measured and predicted phases of these elements, in the same method. Most of those were relaxed by a learned potential and then loosely by DFT, which in a few left the potential's cell as it was.", "A label such as F1 counts that element's sites, in the structure's order.", "The formation energy is relative to bcc Ba, fcc Sr (ferromagnetic in r²SCAN, unlike the real metal; the moments lower that metal by about 8 meV per Sr atom) and F₂ molecules.", "Our list of phases has no other structure of this formula, so none was compared.", "The gap of a halide in r²SCAN is typically 25 to 35% too narrow, by our tests."], "values": {"formation_energy_eV_per_atom": -4.191, "energy_above_hull_meV_per_atom": 12, "cohesive_energy_eV_per_atom": 5.43, "band_gap_eV": 7.37, "gap_is_direct": false, "least_direct_gap_eV": 7.4, "density_g_per_cm3": 4.74, "volume_Å3_per_atom": 18.55, "magnetic_order": "none", "dimensions_of_bonding": 3, "is_polar": false, "nearest_neighbours_Å": {"Sr–F": 2.52, "Ba–F": 2.66}, "neighbours": {"Ba": "8 F (6 at 2.66 and 2 at 2.68 Å) [BaF₈ cube]", "Sr": "8 F (4 at 2.52 and 4 at 2.57 Å) [SrF₈ cube]", "F1": "2 Sr at 2.57 Å and 2 Ba at 2.66 Å", "F2": "1 Sr at 2.52 Å and 3 Ba (2 at 2.66 and 1 at 2.68 Å)"}, "lowest_mixture_of_other_formulas": [{"formula": "BaF2", "space_group": "Fm-3m", "share_of_atoms": 0.667, "formation_energy_eV_per_atom": -4.183, "structure_is_from": "the Materials Project"}, {"formula": "SrF2", "space_group": "Fm-3m", "share_of_atoms": 0.333, "formation_energy_eV_per_atom": -4.24, "structure_is_from": "the Materials Project"}], "energy_above_that_mixture_meV_per_atom": 12}, "structure": {"cell": {"a": 4.285, "b": 6.078, "c": 12.823}, "sites": [["Ba", "4i", 0, 0, 0.3352], ["Sr", "2a", 0, 0, 0], ["F", "4h", 0, 0.2662, 0.5], ["F", "8l", 0, 0.2416, 0.1601]], "relaxed_in": "r²SCAN", "before_relaxation": {"source": "a calculated one from the Alexandria database", "space_group": "Immm", "cell": {"a": 4.346, "b": 6.149, "c": 12.982}, "sites": [["Ba", "4i", 0, 0, 0.3347], ["Sr", "2a", 0, 0, 0], ["F", "4h", 0, 0.2666, 0.5], ["F", "8l", 0, 0.2419, 0.16]]}}, "notes_on_the_results": {"notes": ["Through its 8 F, Ba shares edges with 7 Ba and 5 Sr. Through its 8 F, Sr shares edges with 10 Ba and 2 Sr.", "The relaxed crystal is itself among the listed phases, one from Alexandria.", "No moments survive from a start with parallel spins.", "The band gap is indirect, from a point near k = (0.54, 0, 0) to Γ. The least direct gap lies at Γ. Here k is in the reciprocal axes of the conventional cell."]}, "run_times": {"relaxation_and_ground_state": ["The learned potential PET-MAD, first guess at the structure, which DFT may not use (9 atoms): 11 s on 4 vCPUs (AMD EPYC).", "r²SCAN single point, 2 runs (9 atoms): 11 s (72 k-points, spin-polarised) and 11 s (240 k-points) on 4 vCPUs (AMD EPYC).", "r²SCAN relaxation (9 atoms, 72 k-points, 4 steps): 9 s on 4 vCPUs (AMD EPYC).", "r²SCAN single point with band energies, 3 runs (9 atoms, 72 k-points): from 8 s (bands at 11 k-points) to 13 s (bands at 78 k-points) on 4 vCPUs (AMD EPYC), summing to 30 s.", "Together these used 4.8 vCPU-minutes."]}}